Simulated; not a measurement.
{"formula": "Tl3Cu2HgF9", "space_group": "P-3m1", "property": "band gap", "method": {"name": "HSE06, without phonons or spin–orbit coupling", "program": "dft", "known_error": "In our tests on 44 magnetic insulators of 3d metals, HSE06 missed the measured gap, mostly an edge of absorption, by 0.7 eV on average, and was usually too wide."}, "notes": ["The least direct gap is taken within one spin.", "Spin–orbit coupling, which is left out, may narrow this gap.", "In our tests on 202 insulators with thallium, it took 0.15 eV off the gap in the median, and up to 1.0.", "HSE06's band edges were sought on its k-mesh, at points where the ground state's bands lie at or near their edges, and where its own levels pointed to a narrower gap. So a place that symmetry doesn't fix is usually taken from those bands, and is only rough.", "Excitations within a partly filled d shell can absorb light far below this gap.", "HSE06 with spin–orbit coupling isn't set up here for magnets.", "Coordinates of k are in the reciprocal axes of the conventional cell.", "The remaining notes are on the crystal's structure and ground state.", "Without a U, r²SCAN can turn an insulating oxide or halide with moments into a metal.", "r²SCAN can give a metal moments that are too large, or that the real one lacks, and can choose the wrong order."], "caution": "Some of these results are doubtful; see the notes after them.", "structure": {"cell": {"a": 5.934, "c": 7.389}, "sites": [["Tl", "1a", 0, 0, 0], ["Tl", "2d", "1/3", "2/3", 0.3294], ["Cu", "2d", "1/3", "2/3", 0.8509], ["Hg", "1b", 0, 0, 0.5], ["F", "3e", 0.5, 0, 0], ["F", "6i", 0.1769, 0.8231, 0.6899]], "relaxed_in": "r²SCAN", "starting_structure": "a calculated one from the Alexandria database"}, "values": {"band_gap_eV": 2.9, "gap_type": "indirect", "valence_top_at": "near k = (0.2, 0, 0)", "conduction_bottom_at": "L", "least_direct_gap_eV": 3.04, "least_direct_gap_at": "near k = (0.4, 0.2, 0)", "band_gap_with_spin_orbit_eV": null, "sizes_of_the_largest_moments_within_atomic_spheres_μB": {"Cu": 0.85}}, "ground_state": {"method": "r²SCAN", "program": "dft", "energy_above_hull_meV_per_atom": 32, "band_gap_eV": 0.0, "band_gap_with_spin_orbit_eV": 0.0, "magnetic_order": "ferromagnetic"}, "notes_on_the_results": {"notes": ["Both edges belong to the minority spin.", "HSE06's state is the lower of two that were found with the d or f orbitals filled differently, by 78 meV per atom.", "The structure was relaxed as a metal's, since r²SCAN leaves it no gap.", "The remaining notes are on the crystal's structure and ground state.", "The Cu ions lie on a symmetry axis and, by a rough count from the net moment, may have their d level partly filled, and no run started from a Jahn–Teller distortion that alternates from ion to ion. So r²SCAN could have missed a gap that needs such a distortion, or an order of the orbitals or charges.", "The ground state's Fermi level lies about 0.8 eV below a gap of about 1.3 eV, with 2 holes between them for every 15 atoms."]}, "run_times": {"this_property": ["HSE06 single point with band energies (15 atoms, 100 k-points, bands at 8 k-points, spin-polarised): 7.6 min on 16 vCPUs (Intel Xeon).", "PBEsol+U single point (15 atoms, 18 k-points, spin-polarised): 13 s on 4 vCPUs (Intel Xeon).", "PBEsol+U search for the lowest filling of the orbitals (15 atoms, 18 k-points, spin-polarised, light settings): 4.2 min on 4 vCPUs (Intel Xeon).", "PBEsol+U single point, 5 runs (15 atoms, 18 k-points, spin-polarised): 19 to 37 s each on 4 vCPUs (Intel Xeon), summing to 1.9 min.", "HSE06 single point with band energies (15 atoms, 100 k-points, bands at 8 k-points, spin-polarised): 3.3 min on 32 vCPUs (Intel Xeon).", "Together these used 4.2 vCPU-hours."]}}